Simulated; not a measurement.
{"material": "amorphous As₃₄In₉Se₅₇", "nominal_atomic_percent": {"As": 34.0, "In": 9.0, "Se": 57.0}, "how_its_cells_were_made": "A learned potential (a NEP) cooled 6 melts of about 100 atoms (starting temperature 1200 K) at 0.7 K/ps, under 0.3 GPa, and another, PET-MAD, annealed them. VASP, in r²SCAN+rVV10 without spin, then relaxed each glass's atoms and volume at 0 K. The melts were cooled under a load, which was chosen to bring six trial glasses near their measured densities. So fast a quench leaves more disorder than a real glass has, and the composition may really crystallise or unmix.", "cell": "Number 4 of 6. One cell's values scatter about the glass's.", "atoms_in_the_cell": {"As": 35, "In": 9, "Se": 58}, "structure": {"method": "A learned potential's quench, last relaxed in r²SCAN+rVV10 by our DFT code.", "cubic_cell_side_angstrom": 14.256, "positions_angstrom": {"As": [[10.17, 5.24, 6.34], [7.42, 7.47, 6.86], [0.88, 7.41, 0.61], [5.64, 5.65, 2.98], [9.15, 12.5, 2.92], [4.66, 12.14, 13.89], [7.49, 1.25, 4.77], [13.79, 6.03, 7.52], [10.27, 9.38, 13.14], [1.0, 1.26, 3.0], [5.23, 5.14, 11.18], [11.75, 6.06, 13.06], [4.27, 2.91, 5.17], [6.04, 0.7, 13.16], [0.94, 2.21, 9.79], [14.15, 13.28, 11.2], [6.74, 11.81, 3.03], [11.66, 1.95, 9.05], [0.79, 10.82, 13.4], [11.84, 13.8, 8.26], [6.77, 12.83, 7.15], [10.09, 11.6, 5.08], [12.45, 12.54, 4.6], [4.53, 1.74, 11.47], [10.25, 14.0, 11.49], [8.46, 1.48, 11.16], [6.01, 12.81, 11.78], [5.38, 9.69, 8.73], [2.09, 4.78, 3.06], [9.47, 10.47, 7.86], [2.73, 3.63, 6.99], [0.82, 4.61, 12.54], [0.67, 2.36, 6.25], [7.55, 8.36, 1.41], [13.13, 9.29, 8.92]], "In": [[12.05, 12.23, 0.74], [7.55, 4.6, 13.99], [6.68, 8.47, 12.0], [12.73, 8.76, 4.82], [9.97, 2.0, 0.34], [4.24, 10.88, 5.33], [1.77, 8.9, 6.75], [10.09, 3.77, 3.19], [1.83, 10.34, 2.82]], "Se": [[6.82, 10.77, 5.85], [12.04, 1.35, 11.34], [13.78, 10.36, 6.76], [11.99, 10.93, 12.54], [9.4, 3.36, 12.4], [9.76, 6.12, 4.16], [3.13, 12.39, 3.57], [5.07, 4.1, 13.39], [2.94, 10.25, 0.19], [1.94, 6.73, 12.82], [14.0, 6.52, 5.19], [8.47, 10.38, 11.95], [0.31, 12.89, 0.25], [12.06, 14.02, 2.8], [2.1, 4.22, 10.55], [3.6, 6.12, 1.75], [2.67, 2.7, 1.94], [11.23, 10.66, 9.52], [5.98, 1.94, 6.55], [0.16, 5.46, 1.76], [3.33, 10.84, 7.85], [9.22, 2.12, 9.02], [1.62, 11.54, 11.27], [4.69, 13.88, 10.16], [5.91, 3.12, 10.0], [8.97, 6.5, 0.83], [11.91, 3.2, 1.43], [3.05, 8.62, 4.51], [12.85, 7.89, 14.22], [14.0, 3.0, 4.09], [10.1, 10.67, 1.72], [10.61, 7.58, 11.56], [14.2, 13.52, 8.79], [11.88, 7.44, 8.08], [4.49, 9.36, 10.9], [10.19, 9.2, 4.79], [1.36, 0.9, 11.75], [4.78, 5.3, 5.19], [7.93, 5.19, 7.35], [10.39, 2.95, 5.72], [4.04, 0.08, 0.25], [13.17, 5.34, 11.24], [1.83, 0.54, 5.2], [6.43, 7.85, 3.51], [13.57, 9.96, 2.61], [1.37, 7.18, 8.58], [9.92, 13.78, 13.85], [12.22, 0.26, 6.01], [7.45, 6.1, 11.25], [5.87, 13.95, 3.77], [2.8, 1.59, 8.31], [5.62, 8.06, 0.08], [6.82, 11.77, 0.54], [8.12, 12.11, 9.04], [7.95, 2.8, 1.82], [5.16, 7.45, 7.79], [8.47, 8.5, 8.81], [8.65, 14.06, 6.29]]}}, "density": {"method": "The volume that VASP's r²SCAN+rVV10 gave after the learned potential's quench.", "known_error": "It was about 4% under the measured density in 32 chalcogenide glasses and films.", "g_per_cm3": 4.72}, "thermal_conductivity": {"method": "Calculated by the harmonic theory of Allen and Feldman, in r²SCAN+rVV10 without spin, by our plane-wave PAW DFT code. That relaxed the cell's atoms again at its volume, to 0.003 eV/Å, and found its force constants by perturbation theory, at 300 eV and Γ. They were interpolated to 4×4×4 wavevectors. The long-ranged forces of the Born charges are left out in this cell, where the filled and empty levels at that k-point, which may be a defect's, lie within 0.5 eV, and the levels there are smeared by 0.05 eV. A mode's diffusivity sums its couplings to the others by the heat flux, and we gave that sum's delta function a Gaussian's standard deviation of 0.37 meV, which is four spacings of the lower half of the modes. The modes have Bose–Einstein statistics, and the structure is frozen at every temperature. Anharmonicity, the long free paths of sound waves, any electrons' heat and a film's interfaces are left out.", "known_error": "It usually reads low, and it failed its check on changes. For about 35 chalcogenide glasses and films at room temperature, it gave a median of about 0.75 of the measured value, and 0.6 to 1.15 for eight in ten. Most bulk selenides read about 0.7, as did Ge₂Sb₂Te₅, the best-measured film, while one laboratory's films and two Te-rich glasses mostly read high. It followed the changes among bulk Ge–Ga–Se glasses, but among like tellurides it did worse than assuming none. Other temperatures are unchecked, and many such glasses soften or crystallise below 600 K.", "cautions": ["Some of these results are doubtful; see the notes after them."], "at_300_k_w_per_m_k": 0.157, "along_x_y_and_z_at_300_k_w_per_m_k": [0.158, 0.136, 0.175], "by_temperature_w_per_m_k": {"100 K": 0.142, "150 K": 0.15, "200 K": 0.154, "250 K": 0.156, "300 K": 0.157, "400 K": 0.158, "500 K": 0.158, "600 K": 0.159}, "notes_on_the_results": {"cautions": ["In this cell, some interpolated modes away from Γ are imaginary, and are left out."]}}, "run_times": ["r²SCAN+rVV10 relaxation, perturbation theory and Allen–Feldman sums in our DFT code (102 atoms): 947 s on 16 vCPUs (AMD EPYC)."]}